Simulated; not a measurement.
{"formula": "Ti3Ir2CuGaAl2", "space_group": "Amm2", "property": "magnetic moments under pressure", "method": {"name": "r²SCAN, from cells of slightly less and more volume with the shape and atoms relaxed, at 0 K", "program": "dft", "known_error": "In our tests of r²SCAN on three strongly magnetic metals, the net moment's fall with pressure was within 12% of the measured one in two of them, but three times too small in YFe₂, and in 29 crystals whose d ln m/d ln V was 1 or more, another meta-GGA found no magnetic order in half, and typically differed by a factor of two in the rest."}, "notes": ["The values leave out spin–orbit coupling."], "caution": "The crystal's structure or ground state is in some doubt; see the notes after the results.", "structure": {"cell": {"a": 2.983, "b": 12.417, "c": 7.189}, "sites": [["Ti", "2a", 0, 0, 0], ["Ti", "4d", 0, 0.1914, 0.4177], ["Ir", "4e", 0.5, 0.1702, 0.1109], ["Cu", "2a", 0, 0, 0.6105], ["Ga", "2b", 0.5, 0, 0.3347], ["Al", "4e", 0.5, 0.1361, 0.7518]], "relaxed_in": "r²SCAN", "starting_structure": "a calculated one from the Open Quantum Materials Database"}, "values": {"log_moment_slope_with_log_volume": 1.73, "hydrostatic_bulk_modulus_GPa": 177}, "ground_state": {"method": "r²SCAN", "program": "dft", "energy_above_hull_meV_per_atom": 28, "magnetic_order": "ferromagnetic", "kind_of_order_is_decided_in_this_method": false}, "notes_on_the_results": {"notes": ["With 2% less and more volume (steps of 0.02 in ln V), and the shape and atoms relaxed, in the same magnetic order, the pressure changes by +3.69 and −3.38 GPa, which is a bulk modulus of 177 GPa. Each 1% of volume changes a by 0.40%, b by 0.29% and c by 0.31%.", "The integral of the spin density's size, which is 0.06 μB per atom, changes by −3.38% when squeezed and by +3.54% when stretched, so d ln m/d ln V is 1.73. The net moment changes by −0.012 and +0.013 μB per formula unit.", "The remaining notes are on the crystal's structure and ground state.", "The magnetic order is undecided, since the lowest states are too close to rank with confidence. DFT often gives a metal weak moments that the real one lacks, so this one's may not be real."]}, "run_times": {"this_property": ["r²SCAN relaxation in a fixed cell, 6 runs (9 atoms, 660 k-points, spin-polarised): from 32 s to 68 s (both of those: 4 steps) on 16 vCPUs, summing to 4.3 min."]}}